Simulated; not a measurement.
{"formula": "YPtSi", "space_group": "I4_1md", "property": "optical response and colour of a metal", "method": {"name": "r²SCAN", "program": "dft", "known_error": "In our tests on 21 metals, its reflectance near 633 nm missed the measured one by 4 percentage points in the median, but by 19 to 28 in copper, TiN and AuAl₂, and in an earlier test by 38 in VN."}, "notes": ["The spectrum is that of independent particles, without local fields or spin–orbit coupling. The free electrons' damping isn't calculated, but taken as 0.1 eV. The transitions between bands are smeared by 0.1 eV, and their lifetimes, which would smooth peaks and dips, are left out.", "A reflectance is a flat surface's at normal incidence, and the colour is that of its mirror reflection in daylight. They and ε are means over polarisations. The film is free-standing and has that mean ε, and the sunlight is AM1.5G. The sphere is far smaller than the wavelength, and a value for a range is a mean over photon energy.", "The lowest plasmon is taken as the first energy at which ε₁ rises through zero with an ε₂ under 2, or under 5 if that zero is sharp. The strongest peak of energy loss can lie far higher. Over 8 eV ε₁ often grazes zero, so the plasmon can be many eV wide, and another zero could have counted. Its energy hasn't been tested against measurement."], "caution": "The crystal's structure or ground state is in some doubt; see the notes after the results.", "values": {"unscreened_plasma_energy_of_free_electrons_eV": 4.4, "least_unscreened_plasma_energy_over_polarisations_eV": 4.06, "polarisation_of_plasmon_and_onset": "across c", "lowest_plasmon_eV": 15.69, "interband_onset_eV": null, "reflectance_percent": {"450 nm": 37, "550 nm": 54, "633 nm": 59, "650 nm": 60}, "permittivity_at_633_nm": {"ε1": -7.1, "ε2": 13}, "interband_ε2": {"0.5 eV": 49, "0.75 eV": 38, "1 eV": 27, "1.25 eV": 24, "1.5 eV": 15, "2 eV": 11, "3 eV": 6.3, "5 eV": 8.9}, "plasmonic_quality_−ε1/ε2_at_633_nm": 0.56, "colour_CIELAB": {"L*": 78, "a*": -2, "b*": 17, "C*": 17}, "sunlight_absorbed_by_an_opaque_piece_percent": 43, "daylight_through_a_10_nm_film_percent": 42, "width_of_hyperbolic_range_eV": 0.0, "absorption_of_a_small_sphere_in_water_um2_per_um3": {"400 to 700 nm": 28, "700 to 1350 nm": 7.4}, "mean_interband_ε2_from_800_to_2500_nm": 30}, "structure": {"cell": {"a": 4.105, "c": 14.263}, "sites": [["Y", "4a", 0, 0, 0], ["Pt", "4a", 0, 0, 0.414], ["Si", "4a", 0, 0, 0.581]], "relaxed_in": "r²SCAN", "starting_structure": "a calculated one from the Alexandria database"}, "ground_state": {"method": "r²SCAN", "program": "dft", "energy_above_hull_meV_per_atom": 13, "magnetic_order": "none"}, "notes_on_the_results": {"notes": ["The free electrons' plasma energy is 4.40 eV (4.6 across c and 4.1 along c). The plasmon is given for light polarised across c, where the crystal conducts best. That polarisation's ε₁ first rises through zero at 1.54 eV, but with an ε₂ of 13 that is too damped to count as a plasmon. The lowest zero that is sharp, or has little loss, is the plasmon at 15.69 eV.", "Up to 8 eV, the mean ε₂ of the transitions between bands has a local peak of 9.2 at 4.9 eV. For light polarised across c, the ε₂ of the transitions between bands is already over 1 at 0.3 eV, the lowest energy that is looked at, so no onset is given. A clear window, in which it stays under 1 just above the plasmon, is looked for only where the plasmon lies under 5 eV.", "At 633 nm, by axis, ε is −4.4 + 12i across c and −12 + 14i along c. Depending on the polarisation, it reflects 54% across c and 70% along c, a contrast of 15 points by the unrounded values.", "Between 0.5 and 5 eV, a small sphere of it in water absorbs with its most prominent peak at 2.74 eV, where its cross-section for each volume is 42 μm² per μm³ and ε is −3.4 + 3.5i for the polarisation that absorbs most. The sphere's plasmon needs ε₁ near −3.5 and a small ε₂.", "From 2.45 eV to 3.05 eV, ε₁ is negative for one polarisation and positive for another, and that is the widest of several such stretches. But to count as hyperbolic it has to be larger in size than ε₂ in both, and no such range is 0.05 eV wide. Within that stretch it comes nearest at 2.76 eV, where ε is 3.6 + 6.6i across c and −3.1 + 3.5i along c.", "The remaining notes are on the crystal's structure and ground state.", "The crystal lies 13 meV per atom above another structure of this formula, one built by analogy with a form of YPdSi, in space group Pmmn."]}, "run_times": {"this_property": ["r²SCAN single point with independent-particle optics (6 atoms, 512 k-points, 92 bands, k·p interpolation between the k-points): 99 s on 4 vCPUs (Intel Xeon)."]}}